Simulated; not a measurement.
{"formula": "Sc4CoBi", "space_group": "C2/c", "property": "plasma frequency and Fermi velocity", "method": {"name": "r²SCAN", "program": "The DFT code and BoltzTraP2 26.3.1", "known_error": "In our tests on 28 metals, its plasma frequencies missed the measured ones by 13% in the median and were mostly too high, most of all in the magnets Fe and FeSn, at 1.7 and 2.6 times the measured."}, "notes": ["BoltzTraP2 interpolated the bands from 1642 irreducible k-points. The sums over the Fermi surface are at 300 K, without spin–orbit coupling. The plasma frequency is Drude's, unscreened. All electrons are taken to have one mean free path λ, which isn't calculated. Correlations that make electrons heavier are left out.", "These are the figures of the magnetic order that is given, and can change much with that order.", "The remaining notes are on the crystal's structure and ground state.", "r²SCAN puts the magnetic metals Cr, Fe and Co too low in energy beside many of their compounds, so one that has been made can seem unstable, most of all where that element is among its competing phases."], "caution": "The crystal's structure or ground state is in some doubt; see the notes after the results.", "values": {"plasma_frequency_eV": 1.22, "rms_fermi_velocity_1e5_m_per_s": 1.72, "resistivity_times_mean_free_path_1e-16_ohm_m2": 61.5, "lowest_plasma_frequency_eV": 0.68, "highest_plasma_frequency_eV": 1.63, "resistivity_times_mean_free_path_along_best_axis_1e-16_ohm_m2": 35.5, "resistivity_times_mean_free_path_along_worst_axis_1e-16_ohm_m2": 176, "spin_polarisation_of_current_percent": -6}, "structure": {"cell": {"a": 8.368, "b": 12.502, "c": 5.614, "beta": 112.78}, "sites": [["Sc", "8f", 0.1063, 0.1632, 0.0664], ["Sc", "8f", 0.2298, 0.4286, 0.3554], ["Co", "4e", 0, 0.9998, 0.25], ["Bi", "4e", 0, 0.6291, 0.25]], "relaxed_in": "r²SCAN", "starting_structure": "a calculated one from the Alexandria database"}, "ground_state": {"method": "r²SCAN", "program": "dft", "energy_above_hull_meV_per_atom": 40, "magnetic_order": "ferromagnetic", "kind_of_order_is_decided_in_this_method": false}, "notes_on_the_results": {"notes": ["The plasma frequency is 1.63 eV at 10° from c, 1.16 at 10° from the normal to the bc plane and 0.68 along b, with a root mean square of 1.22.", "The resistivity times λ is 35.5 × 10⁻¹⁶ Ω m² at 11° from c, 67.1 at 11° from the normal to the bc plane and 176 along b, with a harmonic mean of 61.5.", "The mean plasma frequency is 0.84 eV for the majority spin and 0.89 eV for the minority spin, which add in squares. In these sums the two spins have 0.15 and 0.29 states per eV and atom, with root-mean-square velocities of 2.00 and 1.55 × 10⁵ m/s. With one relaxation time, the current's spin polarisation is 6%, in favour of the minority spin.", "The remaining notes are on the crystal's structure and ground state.", "The magnetic order is undecided, since the lowest states are too close to rank with confidence. DFT often gives a metal weak moments that the real one lacks, so this one's may not be real."]}, "run_times": {"this_property": ["r²SCAN single point with band energies, 9 runs (12 atoms, 320 k-points, spin-polarised): from 76 s (bands at 97 k-points) to 2.2 min (bands at 320 k-points) on 16 vCPUs (AMD EPYC), summing to 17 min.", "BoltzTraP2, band interpolation and Boltzmann transport, 4 runs (12 atoms, 16 bands): from 5 s (97 irreducible k-points) to 18 s (1,642 irreducible k-points) on 4 vCPUs (AMD EPYC), summing to 37 s.", "Together these used 4.4 vCPU-hours."]}}